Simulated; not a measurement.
{"formula": "Bi6CoO8(SO4)2", "space_group": "C2", "property": "spontaneous polarisation and its reversal", "method": {"name": "r²SCAN+U (U = 2.3 eV on Co), by the Berry phase along a path from a relaxed non-polar structure, at 0 K", "program": "The DFT code, with our own scripts for that structure, the path, the branch and the barrier", "known_error": "In our tests on 22 ferroelectric phases, the polarisation at 0 K was typically 28% from the one measured at finite temperature and usually too high, by half or more in all five with barriers under 5 meV per atom. At worst it was 6.6 times the measured one in SrBi₂Ta₂O₉ and 3.5 times in Sn₂P₂S₆, or 1.9 and 2.3 times other published values, which we took up only after seeing those misses. No measurement tests the barrier or the field."}, "notes": ["The polarisation is the change from the reference, a non-polar structure halfway to the reversed crystal, on the one branch that the Berry phase follows over 7 points of a path from there to the crystal, which are interpolated and not relaxed. It is the charge that this route carries, and one that moves other atoms, or turns whole molecules, can give another size or the opposite sign.", "The shifts of the crystal's sites run from the reference to the crystal, and are measured from the mean of the O atoms.", "The reference is the top of the path. Another route could be easier.", "Where a cation has a lone pair, as Pb, Bi and Sn can, r²SCAN can greatly overstate the polar distortion, as it did in PbTiO₃ and Sn₂P₂S₆.", "The values leave out spin–orbit coupling.", "The remaining notes are on the crystal's structure and ground state.", "In our tests on oxides, the gap in r²SCAN with a U missed measured ones by 0.5 eV on average, and was about as often too wide as too narrow.", "With spin–orbit coupling a gap in r²SCAN+U is usually too narrow, so it needn't be nearer the real one than the gap without.", "r²SCAN+U can choose the wrong magnetic order, or give one to a crystal that really has none."], "caution": "Some of these results are doubtful; see the notes after them.", "values": {"spontaneous_polarisation_μC_per_cm2": 39.5, "switching_barrier_upper_bound_meV_per_atom": 38.6, "polar_well_depth_upper_bound_meV_per_atom": null, "ideal_switching_field_upper_bound_MV_per_cm": null, "its_components_along_the_axes_μC_per_cm2": {"b": 39.5}, "quanta_between_branches_μC_per_cm2": {"b": 24.7}, "shifts_along_the_polarisation_Å": {"Bi1": 0.16, "Bi2": 0.19, "Bi3": 0.63, "Co": 0.32, "S": -0.03, "O1": 0.25, "O2": 0.24, "O3": 0.12, "O4": -0.22, "O5": -0.04, "O6": -0.12, "O7": 0.08, "O8": 0.06, "O9": -0.12}, "reference_band_gap_eV": 1.93, "reference_energy_above_the_crystal_meV_per_atom": null, "reference_structure": {"space_group": "C2/m", "cell": {"a": 15.389, "b": 5.411, "c": 11.205, "beta": 131.8}, "sites": [["Bi", "4i", 0.0159, 0, 0.7012], ["Bi", "4i", 0.3293, 0, 0.0058], ["Bi", "4i", 0.3462, 0, 0.356], ["Co", "2a", 0, 0, 0], ["S", "4i", 0.3536, 0, 0.716], ["O", "4h", 0, 0.2589, 0.5], ["O", "4i", 0.0974, 0, 0.9494], ["O", "4i", 0.234, 0, 0.5619], ["O", "4i", 0.4403, 0, 0.6946], ["O", "8j", 0.1261, 0.2774, 0.1904], ["O", "8j", 0.171, 0.253, 0.8238]]}}, "structure": {"cell": {"a": 15.321, "b": 5.597, "c": 11.209, "beta": 131.02}, "sites": [["Bi", "4c", 0.0212, -0.005, 0.6934], ["Bi", "4c", 0.1541, 0.5, 0.6459], ["Bi", "4c", 0.1601, 0.5781, 0.994], ["Co", "2a", 0, 0.0243, 0], ["S", "4c", 0.1496, 0.4605, 0.2886], ["O", "2b", 0, 0.2697, 0.5], ["O", "2b", 0, 0.7502, 0.5], ["O", "4c", 0.0695, 0.4873, 0.3197], ["O", "4c", 0.0911, 0.9277, 0.9465], ["O", "4c", 0.1187, 0.237, 0.1945], ["O", "4c", 0.1325, 0.6675, 0.1912], ["O", "4c", 0.163, 0.7271, 0.813], ["O", "4c", 0.1727, 0.2308, 0.8156], ["O", "4c", 0.2294, 0.9442, 0.5659]], "relaxed_in": "r²SCAN+U (U = 2.3 eV on Co)", "starting_structure": "a calculated one from the Materials Project"}, "ground_state": {"method": "r²SCAN+U", "program": "dft", "energy_above_hull_meV_per_atom": 0, "magnetic_order": "ferromagnetic", "kind_of_order_is_decided_in_this_method": false}, "notes_on_the_results": {"notes": ["Relaxed with its symmetry held, the reference came out 38.6 meV per atom above the crystal. It is given with its own axes, origin and order of sites.", "The ideal field, which is too unsure to be given as a value, came out as 18.0 MV/cm, from the path's steepest slope of the energy against the polarisation, with the whole crystal turning over at once. Real crystals switch at far lower fields, by moving the walls between domains, if they don't break down first.", "The path has a gap at every point that was calculated.", "Another reference, in space group Fmmm, lies 66.2 meV per atom above the crystal. Its unrelaxed path's barrier is 66.2 meV per atom. It gives the same polarisation.", "With a U this crystal's electrons have several states, which weren't searched again in the reference. That could therefore lie lower, so its energy, the well's depth and the field aren't given as values. Where a reference slides back into the crystal, it is relaxed again from a symmetric filling of the orbitals, which can leave it tens of meV per atom too high.", "The remaining notes are on the crystal's structure and ground state.", "The magnetic order is undecided, since the lowest states are too close to rank with confidence."]}, "run_times": {"this_property": ["r²SCAN+U relaxation, 3 runs (25 atoms, spin-polarised): from 24 s (32 k-points, 5 steps) to 58 s (24 k-points, 14 steps) on 16 vCPUs (AMD EPYC), summing to 1.9 min.", "r²SCAN+U single point, 2 runs (25 atoms, spin-polarised): 17 s (144 k-points) and 36 s (160 k-points) on 16 vCPUs (AMD EPYC).", "r²SCAN+U single point with band energies, 4 runs (25 atoms, spin-polarised): from 34 s (144 k-points, bands at 14 k-points) to 44 s (160 k-points, bands at 60 k-points) on 16 vCPUs (AMD EPYC), summing to 2.5 min.", "r²SCAN+U single point with Berry-phase polarisation, 18 runs (25 atoms, 5×5×5 k-mesh, spin-polarised): 2.1 to 3.5 min each on 16 vCPUs (AMD EPYC), summing to 54 min.", "Together these used 16 vCPU-hours."]}}